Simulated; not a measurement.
{"step": "SiH3CH2CHCH2* → SiH2CH2CHCH2* + H*", "face": "CoSi₂(110)", "about": "Part of a network of reactions for the thermal atomic layer deposition of CoSi2 on itself. The slab was cut from the crystal at rev-vdW-DF2's lattice (a = 5.349 Å), and is 7.6 Å thick, with its lowest 60% of atoms held and Co and Si outermost. In rev-vdW-DF2 its surface energy is 16% above that of the lowest face that was tried, (111), at chemical potentials midway between those of the film's equilibria with its two neighbouring solids. In rev-vdW-DF2's tests of this slab with Cl, CO and an adatom, a finer k-mesh than the energies' moved an energy of adsorption by up to 0.03 eV (1.8%), a wider cell (where the site was the same) by 0.02 eV (1.3%), and more held layers by 0.03 eV (1.8%), where the percentages are of those energies' mean size.", "method": "Plane-wave PAW DFT in our DFT code. rev-vdW-DF2 made the structures and vibrations, from starts that learned potentials proposed, and r²SCAN+rVV10, optB88-vdW and RPBE are single points on those structures. optB88-vdW is close kin to rev-vdW-DF2, so their agreement shows little, and RPBE has no dispersion, so it binds large fragments too weakly. A star marks what is adsorbed. Each fragment is alone in its cell on a clean face, where a film that grows is crowded and rough. Energies are electronic, with no zero-point energy unless they say so. The slab is Co30Si60, with its lowest 54 atoms held, in a cell of 1.21 nm² by 25 Å, with a dipole correction. Its k-mesh is 2×2 shifted for structures and 3×3 shifted for energies, which are extrapolated from a Gaussian smearing of 0.2 eV. Each energy had a search for lower electronic states. rev-vdW-DF2's also tested for a magnet, and the other methods have spin only where it found one. Wavenumbers are with the slab held still, so by the reduced mass the stretch of a bond to one of its atoms is too low, by up to about half where that atom is much the lighter. Reactants and products are each at their lowest found, and apart, from runs that aren't among those timed here. For a metal complex that any cycle doses, a whole silane, H2, O2, O3 and N2O, that is only among the forms in which it lands from the gas. Free molecules and solids were relaxed in rev-vdW-DF2 too, in cells and meshes of their own, and each method has one cutoff for them and the slab. Atoms count as bonded within 1.22 times the sum of their covalent radii plus 0.1 Å, and hollows of different stacking aren't told apart.", "search": "The learned potential PET-MAD began 18 scans and 40 guesses with the bonds half made, and refined the lowest, which it also tried at 24 other places. Another learned potential climbed from 32 copies of the lowest tops. DFT tried 2 of the lowest paths, and a lower one may exist. Moves between sites and conformers are taken to be faster than the step. One calculator jumped between all these structures, which is the likely cause of any warning on its trajectory's energy.", "known_errors": ["Against 15 barriers of small molecules on Ru, Rh, Ir and NiAl, derived from measurements (three are those of functionals that match molecular beams, one of them RPBE), the mean absolute error was 0.41 eV (46% of the mean size) in rev-vdW-DF2, 0.50 (55%) in r²SCAN+rVV10, 0.35 (39%) in optB88-vdW and 0.16 (18%) in RPBE. On average rev-vdW-DF2 put the 7 from the gas 0.56 eV (77%) too low, the 5 splittings on the surface 0.29 eV (31%) too low and the 3 recombinations 0.28 eV (22%) too high. In rev-vdW-DF2, 29 differences between them of over 0.2 eV (0.87 on average) were 58% off, and 86% had the right sign. So rev-vdW-DF2 missed our pass mark (0.2 eV and 25%, with differences under 50% off and 85% right in sign). RPBE met it. Trends between faces are barely tested. No measured case had a halogen, a precursor or a large ligand, or was on Mo or a silicide.", "A random 162 steps were searched again on PET-MAD alone, about three times as hard and from another seed. In rev-vdW-DF2 its top was over 0.1 eV lower (about 14% of a typical barrier) in 24, and that much higher in 11. Only 10 of the lower ones were converged saddles that lead to the products, and those were at most 0.5 eV lower.", "As a test of the program alone, VASP made r²SCAN+rVV10 single points on the same structures for 1099 steps of smaller fragments without spin. Its barriers differed from our DFT code's by a mean 0.004 eV (0.6% of their mean size), and by at most 0.03."], "outcome": "The top is a saddle that was converged on DFT's forces, with a negative curvature along its mode. DFT relaxations from its two sides gave the structures before and after it. Those could stop at 0.05 eV/Å, so either may be a shelf and no true minimum. The saddle's mode hardly changes the reacting Si–H distance, so it's mainly another motion, such as a turn, a slide or an approach to the slab.", "top_above_the_reactants_eV": {"rev-vdW-DF2": 0.51, "r²SCAN+rVV10": 0.55, "optB88-vdW": 0.61, "RPBE": 0.71, "range": "0.20 eV, 34% of their mean size (0.10 eV without RPBE)"}, "top_above_the_free_molecule_eV": {"rev-vdW-DF2": -0.85, "r²SCAN+rVV10": -0.98, "optB88-vdW": -0.86, "RPBE": 0.18, "range": "1.16 eV, 162% of their mean size (0.13 eV without RPBE)", "signs": "differ, but only by RPBE's"}, "reaction_energy_eV": {"rev-vdW-DF2": -0.93, "r²SCAN+rVV10": -1.22, "optB88-vdW": -0.75, "RPBE": -0.47, "range": "0.75 eV, 89% of their mean size (0.47 eV without RPBE)", "signs": "agree"}, "rates": {"about": "By transition-state theory, at kT/h over the highest in free energy of the top and the two sides, with no tunnelling, diffusion or count of equivalent paths. Where two fragments meet, a constant is per site, and is to be multiplied by both coverages. The adsorbate's atoms vibrate harmonically on a rigid slab, with imaginary modes and those under 50 cm⁻¹ raised to that, which understates the entropy of what is loosely bound.", "°C": [200, 300, 400], "forward": {"rev-vdW-DF2_zero_point_change_to_the_top_eV": -0.03, "rev-vdW-DF2_prefactor_over_the_top_at_300_°C_per_s": "2.1e+12", "log10_rate_constant_per_s": {"rev-vdW-DF2": [7.1, 8.1, 8.7], "r²SCAN+rVV10": [6.7, 7.7, 8.4], "optB88-vdW": [6.1, 7.2, 8.0], "RPBE": [5.0, 6.3, 7.2], "range": [2.1, 1.8, 1.5], "range_without_RPBE": [1.0, 0.9, 0.7]}}, "backward": {"rev-vdW-DF2_zero_point_change_to_the_top_eV": -0.01, "rev-vdW-DF2_prefactor_over_the_top_at_300_°C_per_s": "1.6e+14", "log10_rate_constant_per_s": {"rev-vdW-DF2": [-1.2, 1.5, 3.5], "r²SCAN+rVV10": [-4.8, -1.4, 1.0], "optB88-vdW": [-0.3, 2.3, 4.2], "RPBE": [1.5, 3.8, 5.5], "range": [6.3, 5.2, 4.5], "range_without_RPBE": [4.5, 3.7, 3.2]}}, "from_the_gas": {"about": "Of an ideal gas that is trapped at every collision, and then either leaves or takes this step, on 15 sites a nm².", "collisions_per_site_and_s_at_10_Pa": [9500.0, 8600.0, 8000.0], "log10_chance_per_collision": {"rev-vdW-DF2": [0.0, 0.0, -0.2], "r²SCAN+rVV10": [0.0, 0.0, 0.0], "optB88-vdW": [0.0, 0.0, -0.1], "RPBE": [-8.2, -7.7, -7.4], "range": [8.2, 7.7, 7.4], "range_without_RPBE": [0.0, 0.0, 0.2]}}}, "in_rev-vdW-DF2": {"apart": {"SiH3CH2CHCH2*": "C to 1 Si (×2)", "SiH2CH2CHCH2*": "C to 1 Si (×2); Si to 1 Co and 1 Si; H to 1 Co", "H*": "H to 1 Co and 1 Si"}, "along_the_path": {"before": {"eV_against_the_top_on_the_structures_mesh": -0.09, "parting_Si9–H11_Å": 1.49, "bonded": "C to 1 Co and 1 Si; C to 1 Co"}, "top": {"eV_against_the_top_on_the_structures_mesh": 0.0, "parting_Si9–H11_Å": 1.52, "bonded": "C to 1 Co (×2)"}, "after": {"eV_against_the_top_on_the_structures_mesh": -0.62, "parting_Si9–H11_Å": 2.69, "bonded": "C to 1 Co (×2); Si to 1 Co and 1 Si; H to 1 Co and 1 Si"}}, "at_the_top": {"bonds_to_the_slab_Å": {"C1–Co(s)": [2.11], "C4–Co(s)": [2.15]}, "own_bonds_Å": {"C1–C4": 1.42, "C4–C6": 1.52, "C6–Si9": 1.9, "Si9–H10": 1.49, "Si9–H11": 1.52, "Si9–H12": 1.5}, "bader_charge_e": -0.16, "bader_charges_e": {"C1": -0.17, "C4": -0.1, "C6": -0.67, "Si9": 2.62}, "work_function_eV": {"clean": 5.09, "with_it": 4.57}, "d_band_centre_of_the_bonded_atoms_when_clean_eV": -1.17, "largest_move_of_a_slab_atom_Å": 0.26, "wavenumbers_cm-1": "24i 60 102 111 163 200 229 309 367 418 490 581 697 741 784 856 874 887 907 928 939 1070 1154 1171 1207 1343 1371 1442 1899 2140 2158 2870 2936 2992 3012 3084", "structure_Å": "C1 0.00 0.00 2.17; H2 0.30 -1.01 2.47; H3 -1.07 0.20 2.28; C4 0.95 1.04 2.34; H5 0.54 2.04 2.52; C6 2.26 0.75 3.05; H7 2.71 -0.19 2.71; H8 2.00 0.57 4.12; Si9 3.63 2.06 3.20; H10 3.07 3.44 3.27; H11 4.66 2.03 2.07; H12 4.39 1.76 4.46; Co(s) 0.62 0.64 0.26"}}, "notes": ["SiH3CH2CHCH2* is taken as it lands from the gas, with no full bond from its Si to the slab. A form with one may be much lower, and may be the one in which it lands on another face."], "doubts": ["Some of these results are doubtful; see the notes after them."], "notes_on_the_results": {"doubts": ["On PET-MAD the molecule broke as it landed in 51 of 112 tries, so it probably also has a faster way to split than this one."]}, "run_times": ["a search for a fragment's poses with the learned potential PET-MAD (102 atoms): 862 s on 16 vCPUs (Intel Xeon).", "a search for a step's saddles with the learned potential PET-MAD (102 atoms): 2,494 s on 16 vCPUs (Intel Xeon).", "rev-vdW-DF2 search for a saddle and its ends in our DFT code, with the learned potential PET-MAD choosing the steps, 2 runs (102 atoms): 201 to 889 s each on 16 vCPUs (AMD EPYC).", "rev-vdW-DF2 relaxation of a slab in our DFT code (90 atoms): 25 s on 16 vCPUs (AMD EPYC).", "rev-vdW-DF2 single point on a slab in our DFT code, with a search for lower electronic states, 3 runs (90 to 102 atoms): 59 to 479 s each on 16 vCPUs (AMD EPYC, Intel Xeon).", "r²SCAN+rVV10 single point on a slab in our DFT code, with a search for lower electronic states, 2 runs (90 to 102 atoms): 132 to 205 s each on 16 vCPUs (AMD EPYC, Intel Xeon).", "optB88-vdW single point on a slab in our DFT code, with a search for lower electronic states, 2 runs (90 to 102 atoms): 53 to 154 s each on 16 vCPUs (AMD EPYC, Intel Xeon).", "RPBE single point on a slab in our DFT code, with a search for lower electronic states, 2 runs (90 to 102 atoms): 38 to 132 s each on 16 vCPUs (AMD EPYC, Intel Xeon).", "searches for saddles and their ends with a learned potential, and not DFT (102 atoms): 17 s on one shared H100.", "rev-vdW-DF2 force constants of an adsorbate by finite differences in our DFT code, 2 runs (102 atoms): 764 to 1,087 s each on 16 vCPUs (AMD EPYC, Intel Xeon)."]}